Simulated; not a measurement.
{"formula": "MnPd6Ag3", "space_group": "P2_1/m", "property": "plasma frequency and Fermi velocity", "method": {"name": "r²SCAN", "program": "The DFT code and BoltzTraP2 26.3.1", "known_error": "In our tests on 28 metals, its plasma frequencies missed the measured ones by 13% in the median and were mostly too high, most of all in the magnets Fe and FeSn, at 1.7 and 2.6 times the measured."}, "notes": ["The sums over the Fermi surface are at 300 K, without spin–orbit coupling. The plasma frequency is Drude's, unscreened. All electrons are taken to have one mean free path λ, which isn't calculated. Correlations that make electrons heavier are left out.", "These are the figures of the magnetic order that is given, and can change much with that order.", "The remaining notes are on the crystal's structure and ground state.", "r²SCAN can give a metal moments that are too large, or that the real one lacks, and can choose the wrong order."], "caution": "Some of these results are doubtful; see the notes after them.", "values": {"plasma_frequency_eV": 3.33, "rms_fermi_velocity_1e5_m_per_s": 4.06, "resistivity_times_mean_free_path_1e-16_ohm_m2": 21.5, "lowest_plasma_frequency_eV": 3.03, "highest_plasma_frequency_eV": 3.85, "resistivity_times_mean_free_path_along_best_axis_1e-16_ohm_m2": 16.9, "resistivity_times_mean_free_path_along_worst_axis_1e-16_ohm_m2": 25.9}, "structure": {"cell": {"a": 7.433, "b": 4.594, "c": 9.829, "beta": 111.5}, "sites": [["Mn", "2e", 0.1152, 0.25, 0.0773], ["Pd", "2e", 0.1098, 0.25, 0.5705], ["Pd", "2e", 0.3002, 0.25, 0.365], ["Pd", "2e", 0.4956, 0.25, 0.1697], ["Pd", "2e", 0.5132, 0.25, 0.6743], ["Pd", "2e", 0.7228, 0.25, 0.9753], ["Pd", "2e", 0.9169, 0.25, 0.7823], ["Ag", "2e", 0.3171, 0.25, 0.8711], ["Ag", "2e", 0.7028, 0.25, 0.4743], ["Ag", "2e", 0.9031, 0.25, 0.2735]], "relaxed_in": "r²SCAN", "starting_structure": "a calculated one from the Alexandria database"}, "ground_state": {"method": "r²SCAN", "program": "dft", "energy_above_hull_meV_per_atom": 46, "magnetic_order": "antiferromagnetic"}, "notes_on_the_results": {"notes": ["The plasma frequency is 3.85 eV at 3° from c, 3.06 along b and 3.03 at 3° from the normal to the bc plane, with a root mean square of 3.33. On their own k-mesh, these sums have 0.40 states per eV and atom at the Fermi level.", "The resistivity times λ is 16.9 × 10⁻¹⁶ Ω m² at 8° from c, 24.1 along b and 25.9 at 8° from the normal to the bc plane, with a harmonic mean of 21.5.", "A check of the slopes at some points suggests that the interpolation makes the plasma frequency about 4% too low."]}, "run_times": {"this_property": ["r²SCAN single point with band energies, 78 runs (20 atoms, 288 k-points, spin-polarised): from 1.7 min to 16 min (both of those: bands at 238 k-points) on 16 vCPUs, summing to 6.8 h.", "BoltzTraP2, band interpolation and Boltzmann transport, 4 runs (20 atoms, 26 bands): from 9 s (75 irreducible k-points) to 23 s (1,365 irreducible k-points) on 4 vCPUs (AMD EPYC), summing to 65 s.", "BoltzTraP2, band interpolation and Boltzmann transport, 2 runs (20 atoms, 26 bands): 49 s (3,808 irreducible k-points) and 5.3 min (10,280 irreducible k-points) on 32 vCPUs.", "Together these used 112 vCPU-hours."]}}